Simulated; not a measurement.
{"formula": "LiSiSe2", "space_group": "P-1", "property": "relaxed structure and formation energy", "method": {"name": "r²SCAN", "program": "dft", "known_error": "On compounds other than oxides and halides in our tests, it missed measured formation enthalpies by 0.06 eV per atom and volumes by 1.6% on average. Its competing phases and elements may have used any of our builds. Put on one zero, their energies agreed within 0.13 meV per atom in nine of ten, but about one magnetic run in fifty ended in another state."}, "notes": ["A learned potential took the relaxation's first steps, and DFT finished it. No distortion of lower symmetry was looked for, except any that an order of spins or orbitals brings, so the crystal may be unstable against one.", "The hull is built from a list of measured and predicted phases of these elements, in the same method. Most of those were relaxed by a learned potential and then loosely by DFT, which in a few left the potential's cell as it was.", "A label such as Li1 counts that element's sites, in the structure's order.", "The formation energy is relative to bcc Li, diamond Si and trigonal Se.", "Our list of phases has no other structure of this formula, so none was compared.", "The gap in r²SCAN is typically 20 to 30% too narrow, by our tests."], "values": {"formation_energy_eV_per_atom": -0.865, "energy_above_hull_meV_per_atom": 0, "cohesive_energy_eV_per_atom": 3.69, "band_gap_eV": 2.08, "gap_is_direct": false, "least_direct_gap_eV": 2.13, "density_g_per_cm3": 3.52, "volume_Å3_per_atom": 22.74, "magnetic_order": "none", "dimensions_of_bonding": 3, "is_polar": false, "nearest_neighbours_Å": {"Si–Se": 2.21, "Li–Se": 2.72}, "neighbours": {"Li1": "6 Se (2 at 2.76, 2 at 2.82 and 2 at 2.83 Å) [LiSe₆ octahedron, angles 83 to 97°]", "Li2": "6 Se (4 at 2.79 and 2 at 3.18 Å) [LiSe₆ octahedron, uneven bonds, angles 82 to 98°]", "Li3 and Li4": "6 Se at 2.72 to 3.09 Å [LiSe₆ octahedron, uneven bonds, angles 80 to 105°]", "Si1, Si2 and Si3": "3 Se at 2.21 to 2.36 Å and 1 Si at 2.31 to 2.33 Å [SiSe₃, with angles of 104 to 115°]", "Se1, Se3 and Se4": "1 Si at 2.21 to 2.22 Å and 4 Li at 2.72 to 2.89 Å", "Se2, Se5 and Se6": "2 Si at 2.32 to 2.36 Å (91 to 98° apart) and 2 Li at 2.83 to 3.18 Å"}, "shortest_distances_of_other_pairs_Å": {"Li–Si": 3.27, "Li–Li": 3.72}, "lowest_mixture_of_other_formulas": [{"formula": "Li4SiSe4", "space_group": "P4_2/nmc", "share_of_atoms": 0.562, "formation_energy_eV_per_atom": -1.18, "structure_is_from": "our own calculations"}, {"formula": "SiSe2", "space_group": "P2_1/c", "share_of_atoms": 0.375, "formation_energy_eV_per_atom": -0.526, "structure_is_by_analogy": true}, {"formula": "Si", "share_of_atoms": 0.062}], "energy_above_that_mixture_meV_per_atom": -4}, "structure": {"cell": {"a": 6.81, "b": 8.583, "c": 10.509, "alpha": 73.78, "beta": 76.37, "gamma": 69.48}, "sites": [["Li", "1a", 0, 0, 0], ["Li", "1f", 0.5, 0, 0.5], ["Li", "2i", 0.0098, 0.3522, 0.6884], ["Li", "2i", 0.47, 0.3164, 0.175], ["Si", "2i", 0.037, 0.032, 0.2953], ["Si", "2i", 0.0492, 0.7457, 0.5984], ["Si", "2i", 0.0654, 0.6142, 0.9465], ["Se", "2i", 0.2248, 0.3251, 0.4199], ["Se", "2i", 0.2307, 0.1468, 0.0986], ["Se", "2i", 0.2383, 0.015, 0.7477], ["Se", "2i", 0.2554, 0.6595, 0.0692], ["Se", "2i", 0.2637, 0.5351, 0.7454], ["Se", "2i", 0.2815, 0.7928, 0.3996]], "relaxed_in": "r²SCAN", "before_relaxation": {"source": "a guess, made by putting other elements into another crystal's structure, and relaxing or resizing it with learned potentials", "space_group": "P-1", "cell": {"a": 6.806, "b": 8.607, "c": 10.514, "alpha": 73.49, "beta": 76.07, "gamma": 69.21}, "sites": [["Li", "1a", 0, 0, 0], ["Li", "1f", 0.5, 0, 0.5], ["Li", "2i", 0.0092, 0.351, 0.6887], ["Li", "2i", 0.4686, 0.3179, 0.1737], ["Si", "2i", 0.0386, 0.0328, 0.2947], ["Si", "2i", 0.0516, 0.7445, 0.5994], ["Si", "2i", 0.066, 0.6138, 0.9471], ["Se", "2i", 0.2217, 0.3275, 0.4181], ["Se", "2i", 0.2319, 0.1468, 0.0964], ["Se", "2i", 0.2366, 0.0149, 0.7478], ["Se", "2i", 0.2547, 0.6596, 0.0701], ["Se", "2i", 0.2674, 0.5341, 0.7464], ["Se", "2i", 0.2851, 0.7958, 0.4011]]}}, "notes_on_the_results": {"notes": ["Through its 6 Se, each Li shares edges with 4 Li and 0 to 4 Si, and corners with 6 Li (Li–Se–Li 169 to 177°) and 0 to 8 Si. Through its 3 Se, each Si shares edges with 2 Li, and corners with 4 Li and 2 Si (Si–Se–Si 91 to 98°).", "The SiSe₂ in the mixture lies 9 meV per atom below a measured form, which is in space group Ibam (COD 2107125).", "The relaxed crystal is itself among the listed phases, one built by analogy with a form of LiGeSe₂.", "No moments survive from a start with parallel spins.", "The band gap is indirect, from Γ to the zone-boundary point k = (0.5, 0, 0). The least direct gap lies at Γ. Here k is in the reciprocal axes of the conventional cell."]}, "run_times": {"relaxation_and_ground_state": ["The learned potential PET-MAD, first guess at the structure, which DFT may not use (24 atoms): 12 s on 4 vCPUs (AMD EPYC).", "r²SCAN single point, 2 runs (24 atoms): 10 s (90 k-points) and 16 s (18 k-points, spin-polarised) on 16 vCPUs.", "r²SCAN relaxation (24 atoms, 18 k-points, 7 steps): 18 s on 16 vCPUs (Intel Xeon).", "r²SCAN single point with band energies, 2 runs (24 atoms, 18 k-points): 10 s (bands at 53 k-points) and 46 s (bands at 94 k-points) on 16 vCPUs.", "Together these used 27 vCPU-minutes."]}}